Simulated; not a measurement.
{"formula": "Mg2AgGa", "space_group": "P4/mmm", "property": "relaxed structure and formation energy", "method": {"name": "r²SCAN", "program": "dft", "known_error": "On alloys and other crystals with few anions or none in our tests, it missed measured formation enthalpies by 0.05 eV per atom and volumes by 1.5% on average. Its competing phases and elements may have used any of our builds. Put on one zero, their energies agreed within 0.13 meV per atom in nine of ten, but about one magnetic run in fifty ended in another state."}, "notes": ["The hull is built from a list of measured and predicted phases of these elements, in the same method. Most of those were relaxed by a learned potential and then loosely by DFT, which in a few left the potential's cell as it was.", "In our tests the cohesive energies of 22 transition metals missed by 0.4 eV per atom on average, and a compound carries its elements' errors in proportion.", "The states at the Fermi level are averaged over about 0.1 eV.", "The formation energy is relative to hcp Mg, fcc Ag and α-Ga."], "structure": {"cell": {"a": 4.71, "c": 3.288}, "sites": [["Mg", "2e", 0, 0.5, 0.5], ["Ag", "1a", 0, 0, 0], ["Ga", "1c", 0.5, 0.5, 0]], "relaxed_in": "r²SCAN", "before_relaxation": {"source": "a calculated one from the Alexandria database", "space_group": "P4/mmm", "cell": {"a": 4.561, "c": 3.621}, "sites": [["Mg", "2e", 0, 0.5, 0.5], ["Ag", "1a", 0, 0, 0], ["Ga", "1c", 0.5, 0.5, 0]]}}, "values": {"formation_energy_eV_per_atom": -0.164, "energy_above_hull_meV_per_atom": 29, "cohesive_energy_eV_per_atom": 2.45, "band_gap_eV": 0.0, "states_at_fermi_level_per_eV_per_atom": 0.31, "unenhanced_sommerfeld_coefficient_mJ_per_K2_per_mol_of_atoms": 0.72, "density_g_per_cm3": 5.15, "volume_Å3_per_atom": 18.24, "magnetic_order": "none", "dimensions_of_bonding": 3, "is_polar": false, "nearest_neighbours_Å": {"Mg–Ag": 2.87, "Mg–Ga": 2.87}, "neighbours": {"Mg": "4 Ag at 2.87 Å, 4 Ga at 2.87 Å and 6 Mg (2 at 3.29 and 4 at 3.33 Å)", "Ag": "8 Mg at 2.87 Å, 2 Ag at 3.29 Å and 4 Ga at 3.33 Å", "Ga": "8 Mg at 2.87 Å, 2 Ga at 3.29 Å and 4 Ag at 3.33 Å"}, "lowest_mixture_of_other_formulas": [{"formula": "MgAg", "space_group": "Pm-3m", "share_of_atoms": 0.5, "formation_energy_eV_per_atom": -0.211, "structure_is_from": "the Materials Project"}, {"formula": "MgGa", "space_group": "Cmcm", "share_of_atoms": 0.5, "formation_energy_eV_per_atom": -0.173, "structure_is_by_analogy": true}], "energy_above_that_mixture_meV_per_atom": 29}, "notes_on_the_results": {"notes": ["DFT reaches this structure both by itself and after a learned potential has taken the relaxation's first steps. No distortion of lower symmetry was looked for, except any that an order of spins or orbitals brings, so the crystal may be unstable against one.", "No moments survive from a start with parallel spins."]}, "run_times": {"relaxation_and_ground_state": ["The learned potential PET-MAD, first guess at the structure, which DFT may not use (4 atoms): 15 s on 4 vCPUs (AMD EPYC).", "r²SCAN single point, 4 runs (4 atoms): from 5 s (432 k-points, light settings) to 7 s (175 k-points, spin-polarised) on 4 vCPUs (AMD EPYC), summing to 24 s.", "r²SCAN relaxation, 3 runs (4 atoms): from 7 s (180 k-points, 4 steps) to 14 s (504 k-points, 7 steps) on 4 vCPUs (AMD EPYC), summing to 29 s.", "r²SCAN relaxation (4 atoms, 2,880 k-points, 11 steps): 18 s on 16 vCPUs (AMD EPYC).", "r²SCAN single point with band energies (4 atoms, 588 k-points, bands at 284 k-points): 9 s on 4 vCPUs (AMD EPYC).", "Together these used 9.9 vCPU-minutes."]}}